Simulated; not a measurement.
{"series": "A vacancy of O (3-fold in the interior), in a stack of monoclinic HfO₂(010) between Mo(110) electrodes with 5.6 more O per nm², by its depth", "what_changes": "its depth", "about": "These values are gathered from the members' own records, and the series may have further members that aren't given here. A pair of members is compared in the methods that have both. The methods disagree on it if two put it in opposite orders, each by more than any stated margin, and it's otherwise too close to tell if one is within that margin. Signs are counted likewise. A percentage is null where the mean size is within the margin. Agreement between methods doesn't show that they're right.", "quantities": [{"quantity": "the formation energy at the electrode's Fermi level, with atoms from their elements, in eV", "methods_and_checks": ["Plane-wave PAW DFT, with waves that fade out about a cutoff of 510 eV and end at 561, a shifted 2×2×1 k-mesh and 0.2 eV of Gaussian smearing, extrapolated to none. The meta-GGA r²SCAN relaxed all the atoms, and so did the screened hybrid HSE06 for a defect that was put over 3.5 Å into the oxide. The other values, with the meta-GGA LAK's and the GGA PBEsol's, are single points on r²SCAN's structures. Each functional's last run had a search for lower electronic states, and a free spin unless a note says otherwise. A hybrid gives the oxide the widest gap of these, and is the least suited to the metal. Against 10 measured barriers for electrons, in stacks with stoichiometric interfaces, HSE06 was 1.34 eV off on average (42% of their size), mostly too low. That failed our check, as it did no better between like cases than predicting no change. Against 8 measured barriers for electrons, in stacks with oxidised interfaces, HSE06 was 0.80 eV off on average (25% of their size), mostly too low. That failed our check, as it did no better between like cases than predicting no change. A defect's shift of the barrier had the measured sign in 9 of 9 cases in HSE06, as a median over sites, though 7 of those medians were under 0.1 eV. No formation energy or size of a shift was checked. The cell is neutral, so any charge on the defect comes from the electrodes, whose Fermi level sets it. Every value is for this cell's 9.4 × 10¹³ defects per cm², with no correction to a lone defect. Inside the oxide that density favours smaller charges, lowers a positive defect's levels and raises a negative one's. No value has vibrations or temperature."], "members": [{"member": "1.9 Å from the electrode's outer plane at interface 1, where O79 had two Hf and one Mo", "HSE06": 4.67, "LAK": 4.81, "r²SCAN": 4.98, "PBEsol": 4.82}, {"member": "4.5 Å from the electrode's outer plane at interface 1, in the monoclinic HfO₂, where O106 had three Hf", "note": "Its charge state is +2 in HSE06, LAK and r²SCAN. In HSE06 charge +1 is as low, within 0.01 eV. In r²SCAN charge +1 is only 0.04 eV higher.", "HSE06": 6.38, "LAK": 6.44, "r²SCAN": 6.59}, {"member": "7.3 Å from the electrode's outer plane at interface 1, in the monoclinic HfO₂, where O129 had three Hf", "note": "Its charge state is +1 in HSE06, LAK and r²SCAN. In HSE06 charge 0 is only 0.06 eV higher. In LAK charge 0 is only 0.05 eV higher. In r²SCAN charge 0 is only 0.09 eV higher.", "HSE06": 6.52, "LAK": 6.71, "r²SCAN": 6.77}, {"member": "9.8 Å from the electrode's outer plane at interface 1, in the monoclinic HfO₂, where O154 had three Hf", "note": "Its charge state is 0 in HSE06, LAK and r²SCAN. In HSE06 charge +1 is only 0.03 eV higher, and may well be the lower for a lone defect. In LAK charge +1 is only 0.05 eV higher, and may well be the lower for a lone defect. In r²SCAN charge +1 is as low, within 0.01 eV, and may well be the lower for a lone defect.", "HSE06": 6.57, "LAK": 6.76, "r²SCAN": 6.85}, {"member": "9.9 Å from the electrode's outer plane at interface 2, in the monoclinic HfO₂, where O165 had three Hf", "note": "Its charge state is 0 in HSE06 and LAK and +1 in r²SCAN. In HSE06 charge +1 is only 0.02 eV higher, and may well be the lower for a lone defect. In LAK charge +1 is only 0.05 eV higher, and may well be the lower for a lone defect. In r²SCAN charge 0 is as low, within 0.01 eV.", "HSE06": 6.58, "LAK": 6.77, "r²SCAN": 6.86}, {"member": "7.3 Å from the electrode's outer plane at interface 2, in the monoclinic HfO₂, where O190 had three Hf", "note": "Its charge state is 0 in HSE06, LAK and r²SCAN. In HSE06 charge +1 is only 0.07 eV higher. In LAK charge +1 is only 0.09 eV higher. In r²SCAN charge +1 is only 0.04 eV higher, and may well be the lower for a lone defect.", "HSE06": 6.55, "LAK": 6.73, "r²SCAN": 6.82}, {"member": "4.7 Å from the electrode's outer plane at interface 2, in the monoclinic HfO₂, where O215 had three Hf", "note": "Its charge state is +1 in HSE06, LAK and r²SCAN.", "HSE06": 6.41, "LAK": 6.63, "r²SCAN": 6.66}, {"member": "1.7 Å from the electrode's outer plane at interface 2, where O255 had two Hf and two Mo", "HSE06": 4.3, "LAK": 4.38, "r²SCAN": 4.49, "PBEsol": 4.35}], "agreement": {"margin": 0.05, "all methods": {"on_each_member's_sign": {"agree": 8, "disagree": 0}, "on_each_pair's_order": {"agree": 22, "disagree": 0, "too_close_to_tell": 6}}, "LAK against HSE06": {"on_each_member's_sign": {"agree": 8, "disagree": 0}, "on_each_pair's_order": {"agree": 22, "disagree": 0, "too_close_to_tell": 6}, "mean_difference": 0.156, "mean_absolute_difference_as_percent_of_the_mean_size": 2.6, "mean_absolute_difference_in_changes_between_members_as_percent_of_their_mean_size": 7.0}, "r²SCAN against HSE06": {"on_each_member's_sign": {"agree": 8, "disagree": 0}, "on_each_pair's_order": {"agree": 22, "disagree": 0, "too_close_to_tell": 6}, "mean_difference": 0.255, "mean_absolute_difference_as_percent_of_the_mean_size": 4.3, "mean_absolute_difference_in_changes_between_members_as_percent_of_their_mean_size": 5.0}, "PBEsol against HSE06": {"on_each_member's_sign": {"agree": 2, "disagree": 0}, "on_each_pair's_order": {"agree": 1, "disagree": 0}, "mean_difference": 0.1, "mean_absolute_difference_as_percent_of_the_mean_size": 2.2, "mean_absolute_difference_in_changes_between_members_as_percent_of_their_mean_size": 27.0}}}, {"quantity": "the shift of the electron barrier at the nearer interface, in eV", "methods_and_checks": ["Plane-wave PAW DFT, with waves that fade out about a cutoff of 510 eV and end at 561, a shifted 2×2×1 k-mesh and 0.2 eV of Gaussian smearing, extrapolated to none. The meta-GGA r²SCAN relaxed all the atoms, and so did the screened hybrid HSE06 for a defect that was put over 3.5 Å into the oxide. The other values, with the meta-GGA LAK's and the GGA PBEsol's, are single points on r²SCAN's structures. Each functional's last run had a search for lower electronic states, and a free spin unless a note says otherwise. A hybrid gives the oxide the widest gap of these, and is the least suited to the metal. Against 10 measured barriers for electrons, in stacks with stoichiometric interfaces, HSE06 was 1.34 eV off on average (42% of their size), mostly too low. That failed our check, as it did no better between like cases than predicting no change. Against 8 measured barriers for electrons, in stacks with oxidised interfaces, HSE06 was 0.80 eV off on average (25% of their size), mostly too low. That failed our check, as it did no better between like cases than predicting no change. A defect's shift of the barrier had the measured sign in 9 of 9 cases in HSE06, as a median over sites, though 7 of those medians were under 0.1 eV. No formation energy or size of a shift was checked. The cell is neutral, so any charge on the defect comes from the electrodes, whose Fermi level sets it. Every value is for this cell's 9.4 × 10¹³ defects per cm², with no correction to a lone defect. Inside the oxide that density favours smaller charges, lowers a positive defect's levels and raises a negative one's. No value has vibrations or temperature."], "members": [{"member": "1.9 Å from the electrode's outer plane at interface 1, where O79 had two Hf and one Mo", "HSE06": -0.07, "LAK": -0.06, "r²SCAN": -0.06, "PBEsol": -0.06}, {"member": "1.7 Å from the electrode's outer plane at interface 2, where O255 had two Hf and two Mo", "HSE06": -0.07, "LAK": -0.06, "r²SCAN": -0.06, "PBEsol": -0.05}], "agreement": {"margin": 0.02, "all methods": {"on_each_member's_sign": {"agree": 2, "disagree": 0}, "on_each_pair's_order": {"agree": 0, "disagree": 0, "too_close_to_tell": 1}}, "LAK against HSE06": {"on_each_member's_sign": {"agree": 2, "disagree": 0}, "on_each_pair's_order": {"agree": 0, "disagree": 0, "too_close_to_tell": 1}, "mean_difference": 0.01, "mean_absolute_difference_as_percent_of_the_mean_size": 14.3, "mean_absolute_difference_in_changes_between_members_as_percent_of_their_mean_size": null}, "r²SCAN against HSE06": {"on_each_member's_sign": {"agree": 2, "disagree": 0}, "on_each_pair's_order": {"agree": 0, "disagree": 0, "too_close_to_tell": 1}, "mean_difference": 0.01, "mean_absolute_difference_as_percent_of_the_mean_size": 14.3, "mean_absolute_difference_in_changes_between_members_as_percent_of_their_mean_size": null}, "PBEsol against HSE06": {"on_each_member's_sign": {"agree": 2, "disagree": 0}, "on_each_pair's_order": {"agree": 0, "disagree": 0, "too_close_to_tell": 1}, "mean_difference": 0.015, "mean_absolute_difference_as_percent_of_the_mean_size": 21.4, "mean_absolute_difference_in_changes_between_members_as_percent_of_their_mean_size": null}}}]}